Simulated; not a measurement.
{"formula": "Ti2NbFe3", "space_group": "P4/mmm", "property": "magnetocrystalline anisotropy and orbital moments", "method": {"name": "r²SCAN with spin–orbit coupling, in the projected form, by second variation, summed by tetrahedra", "program": "dft", "known_error": "On 20 ferromagnetic metals in our tests, given their measured structures and orders, it had the measured easy direction for 16 and the anisotropy constant within a factor of two for 10, but another order can reverse its sign. r²SCAN has no unique form for spins that can tilt. On 60 random magnets with small cells, in the DFT code but with smearing, older PAW data and coarser k-meshes, the spin–orbit part in its multicollinear form, which we trust less, differed from the projected form's by a median of 21%, and had the other sign for 6. In the projected form, second variation came within 10% of self-consistent runs for 56 of the 58 of those that had both."}, "notes": ["The anisotropy is for 0 K, and includes the dipolar energy. We haven't tested the orbital moments against measurements.", "An element's sites are numbered as they come in the structure.", "The remaining notes are on the crystal's structure and ground state.", "r²SCAN puts the magnetic metals Cr, Fe and Co too low in energy beside many of their compounds, so one that has been made can seem unstable, most of all where that element is among its competing phases.", "r²SCAN can give a metal moments that are too large, or that the real one lacks, and can choose the wrong order."], "values": {"anisotropy_constant_MJ_per_m3": -0.2, "anisotropy_energy_meV_per_magnetic_atom": -0.035, "easy_plane_at_right_angles_to": "c", "direction_is_clear_of_the_k_point_error": true, "field_that_turns_it_out_of_the_plane_T": 1.8, "spin_magnetisation_T": 0.29, "orbital_moments_μB": {"spins along c": {"Ti": -0.021, "Nb": -0.019, "Fe1": 0.043, "Fe2": 0.041}, "spins along a": {"Ti": -0.022, "Nb": -0.014, "Fe1": 0.043, "Fe2": 0.041}}}, "structure": {"cell": {"a": 3.028, "c": 9.095}, "sites": [["Ti", "2g", 0, 0, 0.3367], ["Nb", "1a", 0, 0, 0], ["Fe", "1d", 0.5, 0.5, 0.5], ["Fe", "2h", 0.5, 0.5, 0.1699]], "relaxed_in": "r²SCAN", "starting_structure": "a calculated one from the Alexandria database"}, "ground_state": {"method": "r²SCAN", "program": "dft", "energy_above_hull_meV_per_atom": 71, "magnetic_order": "ferrimagnetic"}, "notes_on_the_results": {"notes": ["Spin–orbit coupling is added to the collinear state by second variation. In r²SCAN the spin moments within atomic spheres are Ti −0.86, Nb −0.57, Fe1 1.91, Fe2 1.89 μB. The magnetic atoms are taken to be those of Fe1 and Fe2.", "The spins lie in the plane at right angles to c. Along c they cost 0.0350 meV per magnetic atom more, so K = −0.202 MJ/m³, to within about 0.024 from the k-points and how they are summed.", "In meV per magnetic atom, the energy along a less that along c is made of −0.041 from spin–orbit coupling in second variation with smearing, +0.006 from removing the smearing and +0.000 from the dipolar fields between the atoms (without a sample's shape). Half the change in each element's spin–orbit energy is Ti +0.001, Nb −0.028, Fe −0.010. That splits what two elements cause together equally between them, and would add up to the first part if second order were exact.", "Orbital moments are means over a site's atoms, projected on orthogonalised (Löwdin) atomic orbitals, in second variation, and positive where parallel to the atom's spin.", "As a magnet it has no easy axis, and so no magnetic hardness.", "The dipolar part is summed over the spin density of the run without spin–orbit coupling. It leaves out each atom's field on itself, taking an atom to be all the points that lie nearest to it.", "In its projected form, r²SCAN sees the spin density only along the direction that is being tested, so a tilt of the spins away from that direction has no exchange field.", "The finest k-mesh has 3,456 points. The directions' energies are summed on it by tetrahedra, which have no smearing but converge more slowly with the k-mesh. The density, the spin and orbital moments and the elements' shares have a Gaussian smearing of 0.1 eV. The PAW data and the cutoff, of 561 eV, are the defaults of the DFT code."]}, "run_times": {"this_property": ["r²SCAN single point (6 atoms, 432 k-points, spin-polarised): 22 s on 4 vCPUs (Intel Xeon).", "NumPy and SciPy, dipolar sum over the spin density: 4 s on 4 vCPUs (Intel Xeon).", "r²SCAN single point with force-theorem magnetic anisotropy, continued from the converged state (6 atoms, 432 k-points, 3,456-point k-mesh for the non-self-consistent bands, spin-polarised): 2.2 min on 4 vCPUs (Intel Xeon).", "Together these used 10 vCPU-minutes."]}}